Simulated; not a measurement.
{"film": "amorphous In–Ga oxide (In:Ga = 3:1)", "defect": "one added F", "series": "Added F atoms in amorphous In–Ga oxide (In:Ga = 3:1), from site to site", "method": "Plane-wave PAW DFT in our DFT code, at the one k-point (¼, ¼, ¼) and at the film's own fixed lattice. r²SCAN found the structures, with the middle of a smooth cutoff at 330 eV in the searches and then at 540 eV. HSE06, DD-PBE0 and HISS are single points at those structures, at 510 eV. DD-PBE0 has 1/ε∞ = 0.255 of exact exchange, by the film's calculated ε∞, and HISS is a double range-separated hybrid. An even number of electrons was relaxed without spin, and then tested for a lower magnetic state in r²SCAN, but not in the hybrids. \"HSE06, relaxed\" is no single point, but has each structure converged again in HSE06. At each charge DFT relaxed starting structures about the site. Where a first round of those gave a form of the wanted sort, with an even number of electrons, a learned potential proposed more. The lowest form of that sort was taken, which needn't be the lowest in the cell. Where hops were searched, it then settled, step by step, into any lower minimum that it reaches with its charge kept, either over less than 0.2 eV or, if that minimum is no hop away, by a way no higher than its lowest hop. The film wasn't annealed about it. Only the ion F⁻ was searched, between the film's atoms or in the place of an O that it pushes out. The first starts lay within about 3.5 Å of the chosen O, and were followed wherever they relaxed to. A formation energy has the Fermi level at the same method's conduction edge, counts F from ½F₂ at rest, and has Kumagai and Oba's correction for a charge's images. The edges are from a 2×2×2 mesh through Γ. Electrons that spread over more than a quarter of the atoms are the band's, and give no value. Atoms' charges and spins, lengths and harmonic wavenumbers are r²SCAN's, the last with all but the defect's own atoms held. A free energy adds the ideal gases, those atoms' modes and an O₂'s spin states, less the chosen O's three modes for each O of the film that those atoms include or replace, and no other change in the film's vibrations or edges. To see whether the glass itself had relaxed, each of r²SCAN's forms was undone and relaxed, which can miss a gain. A form one hop away wasn't, and may include one. It's the end of a hop that was recorded, and others may end lower. In, Ga and Zn count as bonded to O, F or N within 2.65, 2.35 and 2.5 Å, and to Cl within 0.35 more. Two anions are bonded within 2.1 Å, or 2.3 with Cl. A metal's count of O leaves out an added O₂. Its bond to O is broken or made if it passes that length by 0.15 Å on both sides. Coordinates are in Å from the middle of the defect's anions, or from the O that has most of a lone hole, as are a form's distances to the chosen site and to other forms. The film's change leaves out any atom that is added or taken out, with its bonds.", "film's_making": "The film is modelled by 8 cubic, periodic and stoichiometric cells of 180 atoms, with no surface and no hydrogen of their own. A learned potential cooled each from a melt, at 10 K/ps from 1,900 to 700 K, at no pressure. r²SCAN relaxed the cells to zero pressure, though a cube keeps a shear stress of about 1 GPa, and aged them: it put a vacancy (neutral, and +2) or a proton at each O, or a hydride beside each metal atom, relaxed, undid that and relaxed again, and kept any form that was over 0.04 eV lower with no O–O or metal–metal bond. A wider search can still find lower ones. A sputtered or ALD film isn't made so, and its structure may differ.", "known_errors": "At 30 sites of ten such defects in three compositions, r²SCAN's search was repeated with up to twice the starts and other random shakes. Of their 55 forms, 51 kept their energy within 0.05 eV. The other four differed by 0.3 to 0.5 eV (20 to 35% of r²SCAN's mean gap), two each way, so a search can miss a lower form. In cells four times as large, relaxed again in r²SCAN at the lower cutoff and with no new search, 55 formation energies moved by 0.13 eV, and 39 levels by 0.12 (root mean squares; both about 9% of that gap). Those of charged added O, of two holes and of two trapped electrons moved by up to 0.5. At the same structures, 16 r²SCAN levels differed in VASP by 0.04 eV, and 47 formation energies by 0.08 (root mean squares; 3 and 6% of that gap).", "lab_check": "No energy or level of this defect in an amorphous film was compared with a measurement, so those and their trends with composition are unchecked. In crystals, the enthalpies of making ZnF₂ and GaF₃ from their metals' oxides and F₂, with O₂ given off, were compared with measured ones, at 298 K and with r²SCAN's harmonic modes. HSE06's were 2.5% off (0.05 eV for each F; a root mean square), within our bar of 0.2 eV, r²SCAN's and DD-PBE0's 3%, and HISS's 6%. HSE06's gap of amorphous InGaZnO₄ is 21% under measured ones, and DD-PBE0's and HISS's are 8 to 9% over.", "cell": {"atoms": "In54 Ga18 O108", "side_Å": 13.25, "film's_density_g/cm³": 6.51}, "site": "cell 8, site 176, an O that was chosen at random, apart from its cell's others", "cell's_gap_eV": {"r²SCAN": 1.32, "HSE06": 2.29, "DD-PBE0": 3.03, "HISS": 3.22, "HSE06, relaxed": 2.32}, "calculated_static_permittivity_in_the_correction": 15.0, "charges": [{"charge": "−1", "starting_structures": "45", "it_is": "a fluoride ion", "its_anions": [{"atom": "F", "its_metals_(and_how_many_O_each_has)": "Ga at 2.02 Å (4 O), In at 2.40 Å (5 O), In at 2.43 Å (5 O)", "Bader_charge_e": -0.8}], "from_the_chosen_site_Å": 5.36, "film's_change": {"furthest_move": "O by 0.36 Å", "bonds_broken": "1 Ga–O"}, "atoms_within_3.5_Å_xyz": "F 0.00 0.00 0.00; Ga 1.44 1.41 0.13; In -1.78 -0.25 1.59; In 1.48 -1.14 -1.56; O -0.04 2.32 -0.88; O 2.56 -0.09 -0.08; O -0.12 -0.47 2.73; O 0.32 -2.66 -0.79; O -2.88 -0.32 -0.12; O 1.38 1.98 1.88; O 1.71 0.71 -2.71; O -1.93 0.70 -2.81; O -2.26 1.89 1.87", "its_own_atoms'_wavenumbers_cm⁻¹": [329, 268, 188], "formation_energy_eV": {"r²SCAN": -2.52, "HSE06": -2.44, "DD-PBE0": -2.78, "HISS": -3.09, "HSE06, relaxed": -2.47}, "of_which_the_images'_correction_in_r²SCAN_eV": 0.1, "to_add_for_a_free_energy_eV": {"against": "1 bar of F₂", "100 °C": 0.32, "250 °C": 0.44}}], "note_on_the_runs": "A run of rough relaxations has up to four, with the time of all and the steps of the longest.", "run_times": ["rough r²SCAN relaxations of a search, in our DFT code, 13 runs (180 to 181 atoms): 141 to 1,313 s each on 4 vCPUs (AMD EPYC, Intel Xeon).", "relaxations with a learned potential, and not DFT (181 atoms): 6 s on one shared H100.", "r²SCAN relaxation and single point, in our DFT code, 2 runs (180 to 181 atoms): 222 to 318 s each on 8 vCPUs (AMD EPYC, AMD EPYC 9755).", "single points in HSE06, DD-PBE0, HISS, with the search for lower states, in our DFT code, 2 runs (180 to 181 atoms): 52 to 55 s each on one H100.", "HSE06 relaxation and single point, in our DFT code, 2 runs (180 to 181 atoms): 27 to 37 s each on one H100.", "r²SCAN force constants by finite differences, in our DFT code, 2 runs (180 to 181 atoms): 237 to 520 s each on 8 vCPUs (AMD EPYC, AMD EPYC 9755).", "the molecule F₂ in each method, with its modes, in our DFT code (2 atoms): 210 s on 8 vCPUs (AMD EPYC 9755).", "rough r²SCAN relaxations of a search, in our DFT code (180 atoms): 46 s on 8 vCPUs (AMD EPYC).", "single points in r²SCAN, HSE06, DD-PBE0, HISS, with the search for lower states, in our DFT code (180 atoms): 147 s on one H100.", "single points in HSE06, with the search for lower states, in our DFT code (180 atoms): 44 s on one H100."]}